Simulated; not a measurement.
{"formula": "BaAu9Sb2", "space_group": "R-3m", "property": "Bader charges", "method": {"name": "r²SCAN, with Bader's analysis of the density", "program": "our DFT code", "known_error": "In our tests on over 100 crystals, our DFT code's and VASP's mean charges of an element differed by 0.01 e in the median, and by about 0.3 e at most, in perchlorates, where our DFT code's match a calculation with all the electrons."}, "notes": ["Sites are numbered by element in the order of the structure's list, and are given only where an element's atoms differ by 0.05 e or more.", "A Bader charge is not an oxidation state: in a salt it's usually smaller, and in an alloy it also counts how the atoms share the space.", "Our own script averages the atoms' charges, and gives any maximum of the density on a bond between two like atoms of a non-metal or metalloid to those atoms.", "Electrons between the atoms, as in an electride, count as an atom's unless the density has a maximum there.", "The values leave out spin–orbit coupling."], "caution": "The crystal's structure or ground state is in some doubt; see the notes after the results.", "structure": {"cell": {"a": 6.046, "c": 26.605}, "sites": [["Ba", "3a", 0, 0, 0], ["Au", "3b", 0, 0, 0.5], ["Au", "6c", 0, 0, 0.3306], ["Au", "18h", 0.1752, 0.8248, 0.2523], ["Sb", "6c", 0, 0, 0.1784]], "relaxed_in": "r²SCAN", "starting_structure": "a calculated one from the Alexandria database"}, "values": {"mean_charges_e": {"Ba": 1.47, "Au": -0.27, "Sb": 0.49}, "charges_of_unlike_sites_e": {"Au1": -0.11, "Au2": -0.32, "Au3": -0.28}, "mean_basin_volumes_Å3": {"Ba": 26.6, "Au": 22.3, "Sb": 26.6}}, "ground_state": {"method": "r²SCAN", "program": "our DFT code", "energy_above_hull_meV_per_atom": 91, "magnetic_order": "none"}, "notes_on_the_results": {"notes": ["The remaining notes are on the crystal's structure and ground state.", "The crystal's relaxation moved far from the starting structure."]}, "run_times": {"this_property": ["Our DFT code, r²SCAN single point with Bader charges (12 atoms, 392 k-points): 82 s on 4 vCPUs (Intel Xeon)."]}}